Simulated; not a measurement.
{"formula": "Ca2Au6Zn3", "space_group": "R-3c", "property": "electric field gradients and quadrupole couplings", "method": {"name": "r²SCAN", "program": "dft", "known_error": "These runs use's own PAW data, which differ from the ground state's."}, "notes": ["The gradients are for atoms at rest. Vzz is the tensor's principal value of largest size. A coupling is the size of eQVzz/h, for the isotope's tabulated quadrupole moment Q (Stone, IAEA, INDC(NDS)-0833, 2021).", "Spin–orbit coupling is left out, which can move the gradients at and beside Au. In our tests it moved some heavy elements' by next to nothing, and Bi's in Bi₂Se₃ by over half."], "caution": "Some of these results are doubtful; see the notes after them.", "values": {"sites": {"Ca": {"Vzz_1e21_V_per_m2": 1.09, "asymmetry": 0.0, "isotope": "43Ca", "quadrupole_coupling_size_MHz": 1.08, "highest_NQR_line_MHz": 0.23}, "Au": {"Vzz_1e21_V_per_m2": 16.7, "asymmetry": 0.69, "Vzz_axis": "at 87° to its shortest bond (to Zn)", "isotope": "197Au", "quadrupole_coupling_size_MHz": 221, "highest_NQR_line_MHz": 119}, "Zn": {"Vzz_1e21_V_per_m2": 4.85, "asymmetry": 0.82, "isotope": "67Zn", "quadrupole_coupling_size_MHz": 14.3, "highest_NQR_line_MHz": 3.9}}}, "structure": {"cell": {"a": 8.263, "c": 21.841}, "sites": [["Ca", "12c", 0, 0, 0.0916], ["Au", "36f", 0.0118, 0.3671, 0.3505], ["Zn", "18e", 0.1926, 0, 0.25]], "relaxed_in": "r²SCAN", "starting_structure": "a guess, made by putting other elements into another crystal's structure, and relaxing or resizing it with learned potentials"}, "ground_state": {"method": "r²SCAN", "program": "dft", "energy_above_hull_meV_per_atom": 0, "magnetic_order": "none"}, "notes_on_the_results": {"notes": ["By Löwdin's projections in the DFT code, Au's d orbitals hold 9.76 electrons, and dxy + dx²−y² − (dxz + dyz)/2 − dz² is −0.01, with z along the axis of Vzz. These counts move charge from anions to cations, so they compare only between sites with like neighbours, and to about 0.03 electron. A positive imbalance makes Vzz more positive, but uneven p orbitals, which aren't counted, often outweigh it.", "The gradient at Au is less sure than the known error says. Those of linear gold(I) were 11 to 38% too small, and those of square-planar gold(III) up to 1.9 mm/s off, most of all where the measured one is near zero.", "At Ca and Zn, a coarser mesh of k-points may change the gradient by up to a quarter, or by 0.04 × 10²¹ V/m² where it is small.", "Where the asymmetry is near 1, Vzz's sign and axis say little."]}, "run_times": {"this_property": ["r²SCAN single point with electric field gradients (22 atoms, 448 k-points): 5.4 min on 4 vCPUs (Intel Xeon).", "r²SCAN single point with electric field gradients on a coarser k-mesh as a check (22 atoms, 6×6×6 k-mesh): 1.9 min on 4 vCPUs (Intel Xeon).", "r²SCAN single point (22 atoms, 6×6×6 k-mesh): 28 s on 16 vCPUs (Intel Xeon).", "Together these used 37 vCPU-minutes."]}}